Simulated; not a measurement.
{"formula": "Hf6Co16Ge7", "space_group": "Fm-3m", "property": "relaxed structure and formation energy", "method": {"name": "r²SCAN", "program": "dft", "known_error": "On magnetic metals in our tests, it missed measured formation enthalpies by 0.08 eV per atom and volumes by 2% on average. Its competing phases and elements may have used any of our builds. Put on one zero, their energies agreed within 0.13 meV per atom in nine of ten, but about one magnetic run in fifty ended in another state."}, "notes": ["A learned potential took the relaxation's first steps, and DFT finished it. No distortion of lower symmetry was looked for, except any that an order of spins or orbitals brings, so the crystal may be unstable against one.", "The values with spin–orbit coupling rest on a further run, with no atom moved and the spins started along c. All the others leave it out.", "The hull is built from a list of measured and predicted phases of these elements, in the same method. Most of those were relaxed by a learned potential and then loosely by DFT, which in a few left the potential's cell as it was.", "In our tests the cohesive energies of 22 transition metals missed by 0.4 eV per atom on average, and a compound carries its elements' errors in proportion.", "The states at the Fermi level are averaged over about 0.1 eV.", "A label such as Co1 counts that element's sites, in the structure's order.", "The formation energy is relative to hcp Hf, ferromagnetic fcc Co (lower in r²SCAN than its usual form) and diamond Ge.", "Our list of phases has no other structure of this formula, so none was compared.", "r²SCAN puts the magnetic metals Cr, Fe and Co too low in energy beside many of their compounds, so one that has been made can seem unstable, most of all where that element is among its competing phases. In our tests, the formation energies of CoSb, Co₂P, Zr₂Co, HfCo₂, FeGe, FeSi and Cr₃Si lay about 0.1 to 0.2 eV per atom above measured ones, but those of Pt's alloys with Cr or Fe (CrPt₃, FePt, FePt₃ and Fe₃Pt) lay about as far below.", "r²SCAN can give a metal moments that are too large, or that the real one lacks, and can choose the wrong order."], "structure": {"cell": {"a": 11.497}, "sites": [["Hf", "24e", 0.2932, 0, 0], ["Co", "32f", 0.1202, 0.1202, 0.1202], ["Co", "32f", 0.3267, 0.3267, 0.3267], ["Ge", "4a", 0, 0, 0], ["Ge", "24d", 0, 0.25, 0.25]], "relaxed_in": "r²SCAN", "before_relaxation": {"source": "a calculated one from the Materials Project", "space_group": "Fm-3m", "cell": {"a": 11.405}, "sites": [["Hf", "24e", 0.2962, 0, 0], ["Co", "32f", 0.1205, 0.1205, 0.1205], ["Co", "32f", 0.33, 0.33, 0.33], ["Ge", "4a", 0, 0, 0], ["Ge", "24d", 0, 0.25, 0.25]]}}, "values": {"formation_energy_eV_per_atom": -0.386, "energy_above_hull_meV_per_atom": 23, "cohesive_energy_eV_per_atom": 5.25, "band_gap_eV": 0.0, "states_at_fermi_level_per_eV_per_atom": 0.38, "unenhanced_sommerfeld_coefficient_mJ_per_K2_per_mol_of_atoms": 0.89, "density_g_per_cm3": 11.02, "volume_Å3_per_atom": 13.1, "magnetic_order": "antiferromagnetic", "kind_of_order_is_decided_in_this_method": true, "net_moment_μB_per_formula_unit": 0.0, "formation_energy_with_spin_orbit_eV_per_atom": -0.387, "band_gap_with_spin_orbit_eV": 0.0, "states_at_fermi_level_with_spin_orbit_per_eV_per_atom": 0.38, "dimensions_of_bonding": 3, "is_polar": false, "nearest_neighbours_Å": {"Co–Ge": 2.35, "Hf–Co": 2.79}, "neighbours": {"Hf": "8 Co (4 at 2.79 and 4 at 2.84 Å), 4 Ge at 2.92 Å and 4 Hf at 3.36 Å", "Co1": "4 Ge (1 at 2.39 and 3 at 2.52 Å), 6 Co (3 at 2.53 and 3 at 2.76 Å) and 3 Hf at 2.79 Å", "Co2": "3 Ge at 2.35 Å, 6 Co (3 at 2.49 and 3 at 2.53 Å) and 3 Hf at 2.84 Å [icosahedron]", "Ge1": "8 Co at 2.39 Å [cube]", "Ge2": "8 Co (4 at 2.35 and 4 at 2.52 Å) and 4 Hf at 2.92 Å [icosahedron]"}, "lowest_mixture_of_other_formulas": [{"formula": "HfCoGe", "space_group": "Pnma", "share_of_atoms": 0.414, "formation_energy_eV_per_atom": -0.63, "structure_is_from": "the Materials Project"}, {"formula": "Hf4Co7Ge6", "space_group": "Im-3m", "share_of_atoms": 0.293, "formation_energy_eV_per_atom": -0.505, "structure_is_from": "the Materials Project"}, {"formula": "Co", "share_of_atoms": 0.293}], "energy_above_that_mixture_meV_per_atom": 23}, "notes_on_the_results": {"notes": ["The relaxed crystal is itself among the listed phases, one from the Materials Project, and the Materials Project or the COD lists a sample in its space group."]}, "run_times": {"relaxation_and_ground_state": ["The learned potential PET-OMat, first guess at the structure, which DFT may not use (29 atoms): 9 s on 4 vCPUs (AMD EPYC).", "r²SCAN single point, 3 runs (29 atoms): from 24 s (5×5×5 k-mesh, light settings) to 26 s (3×3×3 k-mesh, spin-polarised) on 4 vCPUs (AMD EPYC), summing to 74 s.", "r²SCAN single point, 55 runs (spin-polarised): from 17 s (29 atoms, 128 k-points, light settings) to 11 min (29 atoms, 5×5×5 k-mesh, light settings) on 16 vCPUs (AMD EPYC), summing to 86 min.", "r²SCAN relaxation, 3 runs (29 atoms, 5×5×5 k-mesh, spin-polarised): from 30 s (6 steps) to 43 s (5 steps) on 16 vCPUs (AMD EPYC), summing to 1.8 min.", "r²SCAN single point, 8 runs (spin-polarised, light settings): from 87 s to 8.5 min (both of those: 29 atoms, 5×5×5 k-mesh) on 16 vCPUs (AMD EPYC), summing to 36 min.", "r²SCAN single point, 6 runs (spin-polarised, light settings): from 84 s (58 atoms, 64 k-points) to 21 min (29 atoms, 5×5×5 k-mesh) on 32 vCPUs, summing to 57 min.", "r²SCAN single point, with its SCF unconverged, 2 runs (29 atoms, 5×5×5 k-mesh, spin-polarised, light settings): 8.7 to 14 min each on 16 vCPUs (AMD EPYC).", "r²SCAN single point with band energies (29 atoms, 6×6×6 k-mesh, bands at 29 k-points, spin-polarised): 65 s on 16 vCPUs (AMD EPYC).", "r²SCAN single point with density of states (29 atoms, 4×4×4 k-mesh, 8×8×8 k-mesh for the density of states, spin-polarised): 41 s on 16 vCPUs (AMD EPYC).", "r²SCAN+SOC single point with density of states (29 atoms, 4×4×4 k-mesh, 8×8×8 k-mesh for the density of states): 3.6 min on 16 vCPUs (AMD EPYC).", "Together these used 71 vCPU-hours."]}}